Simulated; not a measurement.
{"material": "amorphous Si₇₈B₂₂ oxynitride with 53% N", "family": "silicate glasses and oxynitrides", "design": {"base": "Si", "second": "B", "second_percent": 22, "third": null, "third_percent": 0, "fourth": null, "fourth_percent": 0, "nitrogen": 53}, "nominal_atomic_percent": {"B": 8.82, "N": 31.75, "O": 28.16, "Si": 31.27}, "method": "One cell of this glass, which learned potentials quenched from the melt and DFT then relaxed. One cell's values scatter about the glass's. Springs kept the hot anions from pairing. So fast a quench leaves more disorder than a real glass has, and the composition may really crystallise or unmix. VASP then calculated the cells in r²SCAN+rVV10 at one k-point, without spin. A cell counts as relaxed if no force is over 0.15 eV/Å. A learned potential proposes how the ions follow a strain or a field, and directions in which it slides are pinned. That can leave one cell's modulus a fifth too high. The moduli are Voigt's averages, an upper bound. Neighbours are counted within 1.32 times the cation's usual distance to its three nearest anions, and their means are over the cations. The mean bond length averages each kind of bond's median. The formation energy is from the elements' crystals and molecules, whose runs had their own cutoff and k-meshes, with no correction. The electrons' responses are plain r²SCAN's. The spectrum is of independent electrons on a finer mesh, with the empty bands raised by HSE06's shift. Tauc's line is fitted where α is 30,000 to 200,000 per cm, and no gap is given where it ends well below the cells' lowest transitions. The index is at 633 nm, from ε∞ in a finite field, with that spectrum's dispersion.", "check_against_measurements": {"summary": "Against measurements on dense films and bulk glasses of oxides and oxynitrides, this method's mean error, and its root-mean-square error in a change, were: density 1% low and 5% (45 cases); Young's modulus 18% low and 21% (29 cases); index 1% high and 3% (34 cases); dielectric constant κ 3% low and 37% (76 cases); Tauc gap 13% low and 23% (31 cases, and 1 with no value). Over amorphous materials of all sorts, they were 1% high and 2% for 50 bond lengths, and 1% high and 13% for 53 coordination numbers. No formation energy or thermal conductivity was compared.", "properties": {"density": {"bar": "met", "least_change_taken_as_resolved": "12%"}, "Young's modulus": {"bar": "missed, with an error in a change of 21% (23% among films), against a bar of 11% and 64% for predicting no change", "least_change_taken_as_resolved": "26%"}, "refractive index": {"bar": "missed, with an error in a change of 4.1% among films, against a bar of 3.5% and 19% for predicting no change", "least_change_taken_as_resolved": "7%"}, "dielectric constant κ": {"bar": "missed, with an error in a change of 37% (45% among films), against a bar of 15% and 90% for predicting no change", "least_change_taken_as_resolved": "57%"}, "Tauc gap": {"bar": "missed, with an error in a change of 23%, against a bar of 9% and 39% for predicting no change", "least_change_taken_as_resolved": "26%"}, "mean bond length": {"bar": "missed, with an error in a change of 2.7% among films, against a bar of 2% and 22% for predicting no change", "least_change_taken_as_resolved": "4%"}, "mean coordination number": {"bar": "missed, with an error in a change of 13% (15% among films), against a bar of 10% and 69% for predicting no change", "least_change_taken_as_resolved": "17%"}}}, "caution": "Some of these results are doubtful; see the notes after them.", "atoms_in_the_cell": {"B": 8, "N": 30, "O": 27, "Si": 30}, "density_g_per_cm3": 2.694, "youngs_modulus_gpa": 169.645, "mean_coordination": 3.789, "mean_bond_length_angstrom": 1.654, "formation_energy_ev_per_atom": -1.851, "static_dielectric_constant": 5.766, "refractive_index": 1.773, "tauc_gap_ev": 4.956, "bulk_modulus_gpa": 108.893, "shear_modulus_gpa": 68.386, "electronic_dielectric_constant": 3.081, "hse06_gap_between_levels_at_gamma_ev": 4.859, "failures": [], "structure_from_the_learned_potential": {"cubic_cell_side_angstrom": 10.32, "positions_angstrom": {"B": [[2.947, 2.774, 6.952], [3.105, 1.477, 9.095], [3.954, 9.339, 3.88], [5.489, 8.231, 3.925], [9.931, 5.909, 8.033], [6.416, 0.403, 10.2], [3.385, 0.383, 6.873], [8.412, 4.075, 8.328]], "N": [[3.018, 5.353, 8.433], [4.04, 7.902, 3.913], [1.08, 6.776, 4.263], [9.212, 7.745, 2.932], [9.068, 8.212, 5.691], [3.409, 3.951, 0.865], [7.393, 3.073, 8.166], [2.16, 3.834, 6.3], [10.023, 6.317, 9.436], [2.882, 0.342, 8.244], [8.459, 0.399, 7.228], [0.186, 2.316, 7.352], [5.362, 9.692, 3.727], [10.276, 1.061, 9.493], [5.485, 10.116, 9.234], [0.023, 0.104, 2.031], [0.557, 6.114, 6.957], [9.066, 3.702, 9.676], [10.312, 5.345, 1.772], [4.162, 9.511, 6.54], [1.128, 3.903, 9.737], [3.241, 1.597, 6.102], [3.294, 1.286, 0.213], [9.087, 8.934, 0.457], [3.193, 2.733, 8.42], [1.398, 9.138, 10.041], [6.794, 3.834, 0.84], [3.19, 6.505, 5.948], [1.112, 1.774, 4.474], [5.819, 0.223, 1.158]], "O": [[7.779, 2.47, 5.536], [5.463, 5.495, 9.458], [7.569, 6.616, 0.201], [1.477, 7.624, 1.875], [6.543, 1.88, 3.005], [8.802, 5.145, 7.632], [8.886, 6.016, 4.799], [6.613, 7.496, 4.15], [7.608, 4.168, 3.507], [3.582, 9.149, 1.225], [5.322, 6.0, 1.604], [3.343, 7.05, 10.299], [3.108, 5.552, 3.152], [3.438, 1.957, 3.003], [6.655, 8.898, 6.839], [9.192, 2.247, 3.201], [2.852, 10.074, 4.126], [9.914, 3.831, 5.137], [5.939, 1.128, 6.959], [5.074, 3.943, 3.001], [0.54, 9.735, 7.438], [1.251, 2.365, 1.792], [7.494, 1.253, 10.087], [2.342, 8.036, 7.798], [7.809, 9.928, 2.898], [8.54, 8.122, 8.36], [4.779, 7.411, 7.965]], "Si": [[4.165, 4.937, 2.115], [4.373, 10.25, 0.355], [2.829, 6.704, 4.278], [0.086, 10.087, 0.32], [0.756, 2.926, 5.786], [1.781, 9.377, 8.434], [7.526, 2.859, 9.928], [0.306, 1.592, 2.892], [7.405, 1.796, 6.951], [3.671, 7.892, 6.866], [2.862, 2.393, 1.509], [9.997, 0.736, 7.78], [6.524, 3.422, 2.556], [10.192, 6.77, 5.518], [6.363, 0.306, 2.745], [8.795, 7.512, 9.842], [5.59, 9.934, 7.475], [8.238, 7.453, 4.325], [2.76, 1.355, 4.398], [4.178, 6.397, 9.063], [2.403, 8.157, 0.707], [6.389, 5.531, 0.465], [8.267, 8.97, 6.99], [9.06, 9.228, 2.165], [0.311, 6.715, 2.649], [8.613, 3.239, 4.366], [0.15, 2.715, 9.087], [10.273, 4.974, 0.2], [2.195, 5.461, 6.926], [2.803, 4.048, 9.507]]}}, "structure_relaxed_by_dft": {"cubic_cell_side_angstrom": 10.317, "positions_angstrom": {"B": [[2.949, 2.782, 6.954], [3.141, 1.479, 9.084], [3.947, 9.338, 3.886], [5.485, 8.221, 3.919], [9.916, 5.923, 8.042], [6.438, 0.367, 10.204], [3.383, 0.387, 6.866], [8.398, 4.078, 8.318]], "N": [[3.023, 5.358, 8.427], [4.033, 7.9, 3.916], [1.079, 6.766, 4.264], [9.211, 7.736, 2.924], [9.056, 8.205, 5.686], [3.413, 3.946, 0.861], [7.391, 3.063, 8.157], [2.151, 3.838, 6.311], [10.004, 6.321, 9.449], [2.892, 0.344, 8.243], [8.449, 0.402, 7.216], [0.18, 2.322, 7.349], [5.36, 9.686, 3.745], [10.267, 1.067, 9.491], [5.498, 10.086, 9.229], [0.018, 0.111, 2.039], [0.547, 6.116, 6.965], [9.059, 3.705, 9.681], [10.299, 5.321, 1.788], [4.16, 9.508, 6.533], [1.128, 3.919, 9.721], [3.239, 1.601, 6.101], [3.345, 1.288, 0.211], [9.082, 8.939, 0.465], [3.221, 2.74, 8.416], [1.392, 9.138, 10.041], [6.781, 3.836, 0.834], [3.182, 6.508, 5.946], [1.121, 1.794, 4.466], [5.847, 0.144, 1.164]], "O": [[7.774, 2.466, 5.518], [5.459, 5.49, 9.459], [7.549, 6.642, 0.207], [1.475, 7.602, 1.876], [6.528, 1.874, 2.981], [8.78, 5.16, 7.644], [8.887, 6.012, 4.785], [6.616, 7.485, 4.124], [7.593, 4.172, 3.502], [3.571, 9.143, 1.235], [5.315, 6.004, 1.609], [3.34, 7.047, 10.295], [3.099, 5.546, 3.149], [3.449, 1.945, 3.002], [6.651, 8.889, 6.82], [9.197, 2.266, 3.185], [2.838, 10.07, 4.131], [9.909, 3.837, 5.131], [5.93, 1.119, 6.954], [5.067, 3.944, 3.002], [0.54, 9.742, 7.435], [1.267, 2.352, 1.778], [7.491, 1.257, 10.107], [2.345, 8.041, 7.799], [7.818, 9.922, 2.93], [8.543, 8.13, 8.353], [4.782, 7.41, 7.959]], "Si": [[4.156, 4.934, 2.11], [4.391, 10.223, 0.358], [2.824, 6.7, 4.276], [0.084, 10.094, 0.326], [0.754, 2.933, 5.782], [1.784, 9.385, 8.436], [7.521, 2.858, 9.918], [0.316, 1.601, 2.891], [7.392, 1.797, 6.936], [3.671, 7.893, 6.859], [2.882, 2.378, 1.505], [9.986, 0.742, 7.777], [6.514, 3.42, 2.55], [10.188, 6.768, 5.521], [6.364, 0.29, 2.755], [8.788, 7.522, 9.841], [5.585, 9.917, 7.472], [8.234, 7.449, 4.314], [2.766, 1.357, 4.406], [4.18, 6.399, 9.057], [2.394, 8.151, 0.709], [6.384, 5.539, 0.469], [8.26, 8.968, 6.981], [9.062, 9.226, 2.175], [0.306, 6.696, 2.654], [8.609, 3.251, 4.355], [0.153, 2.723, 9.08], [10.262, 4.969, 0.207], [2.188, 5.466, 6.929], [2.807, 4.048, 9.496]]}}, "notes_on_the_results": {"known_limit": "Over the 6 cells of amorphous Si₇₈B₂₂ oxynitride with 53% N, 5 of the 51 B atoms have only two neighbours. The learned potential's fast quench often leaves such atoms, so boron's coordination here, and the properties that depend on it, needn't be a real glass's."}, "run_times": ["melt and quench on the learned potential PET-MAD-S 1.6 (with VASP's single points, to correct its pressure), 6 runs (95 to 97 atoms): 5,120 to 6,515 s each on 4 vCPUs (AMD EPYC, Intel Xeon).", "r²SCAN+rVV10 relaxation in VASP, 6 runs (95 to 97 atoms): 119 to 569 s each on 16 vCPUs (AMD EPYC, Intel Xeon).", "r²SCAN response to a field in VASP, 4 runs (95 to 97 atoms): 457 to 1,548 s each on 16 vCPUs (AMD EPYC, Intel Xeon).", "r²SCAN+rVV10 force constants in VASP, 4 runs (95 to 97 atoms): 287 to 808 s each on 16 vCPUs (AMD EPYC, Intel Xeon).", "r²SCAN+rVV10 elastic constants in VASP, 6 runs (95 to 97 atoms): 429 to 926 s each on 16 vCPUs (AMD EPYC, Intel Xeon).", "HSE06 levels in VASP, 4 runs (95 to 97 atoms): 57 to 156 s each on 16 vCPUs (AMD EPYC, Intel Xeon).", "r²SCAN optical spectrum in VASP, 4 runs (95 to 97 atoms): 458 to 1,074 s each on 16 vCPUs (AMD EPYC, Intel Xeon)."]}